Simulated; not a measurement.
{"formula": "In2S3", "space_group": "R-3c", "property": "point defect", "of": {"defect": "Sn on In's site"}, "method": {"name": "r²SCAN supercell at one k-point, searched from several starting structures in PBEsol, corrected for its size, and set against HSE06's band edges", "program": "VASP 6.6.1, with our DFT code for the band edges and the permittivity, and pydefect 0.10.1 for the correction", "known_error": "Twenty donors' levels were 0.15 eV from measured ones on average, but the seven deeper than 0.1 eV were 0.4 off and the worst 1.4; formation energies were 0.5 eV off for Schottky and Frenkel pairs, nearly all in halides, and a like calculation of neutral oxygen vacancies was 0.8 eV off."}, "notes": ["Charges from +1 to −1 were calculated, in a supercell of 50 atoms whose images lie 9.6 Å apart. There, at one mean-value k-point, away from Γ, VASP relaxed eight defect structures with PBEsol, and then, with r²SCAN, the best at each charge that the defect held. A relaxation stops, often at its first step in the second functional, once it is predicted to gain under 4 meV more in the first or 8 meV in the second, and that gain is counted. One that runs out of steps may have up to 50 meV left. The size correction (after Kumagai and Oba) uses a static permittivity of 17 to 22 by axis.", "Only the nearest neighbours are listed, so longer bonds may be left out.", "The remaining notes are on the crystal's structure and ground state.", "The measured crystal that matches it was made under high pressure, and may be only metastable at normal pressure.", "A real form can lie above another if it is made at high pressure or temperature. DFT can also misrank two forms, as r²SCAN puts rutile above anatase, and hcp Co above bcc."], "caution": "Some of these results are doubtful; see the notes after them.", "values": {"host_band_gap_eV": 1.39, "stable_charges": [1, 0], "transition_levels": [{"charges": "+1/0", "above_valence_band_eV": 1.39, "below_conduction_band_eV": 0.0, "kind": "shallow donor"}], "formation_energy_with_fermi_level_at_valence_band_top_eV": {"+1": -1.27, "0": 0.12}, "formation_energy_with_fermi_level_in_mid_gap_eV": -0.57, "growth_for_these_energies": {"favours_the_defect": "most", "chemical_potentials_from_elements_at_0_K_eV": {"Sn": -0.47, "In": -1.11}, "in_equilibrium_with": ["solid Sn₂S₃ from the Materials Project"]}}, "structure": {"cell": {"a": 6.6, "c": 17.729}, "sites": [["In", "12c", 0, 0, 0.1456], ["S", "18e", 0.2996, 0, 0.25]], "relaxed_in": "r²SCAN", "starting_structure": "a measured one from the Crystallography Open Database"}, "ground_state": {"method": "r²SCAN", "program": "our DFT code", "energy_above_hull_meV_per_atom": 21, "magnetic_order": "none"}, "notes_on_the_results": {"notes": ["Aligned by the mean electrostatic potential, HSE06's valence-band top lies 0.36 eV below r²SCAN's, and its conduction-band bottom 0.02 eV above r²SCAN's, whose gap is 1.01 eV with the supercell's settings. Unless it is said below, a deep level stays put while those edges move, so its depth changes by that edge's shift.", "The level (+1/0) is shallow: no deeper state of its electron was found by a search that began in PBEsol, and a hydrogen-like model with a calculated band mass of 0.12 free-electron masses binds it by under 0.01 eV.", "At a charge of +1, it has 6 S at 2.53 to 2.65 Å, where In had 6 S at 2.57 to 2.71 Å.", "With the Fermi level at the valence-band top, the formation energy is 2.78 eV at a charge of −1. By these runs that charge is never stable, and in a larger cell the defect may not keep it.", "With the Fermi level less than 1.27 eV above the valence-band top its energy is below zero, so it would form until it had pushed the Fermi level back.", "The remaining notes are on the crystal's structure and ground state.", "The crystal lies 21 meV per atom above another structure of this formula, a measured one (COD 4000813) in space group I4_1/amd.", "At its size, the gap in r²SCAN is typically 20 to 40% too narrow, by our tests, and can be under half the real one."]}, "run_times": {"this_property": ["Our DFT code, r²SCAN single point (10 atoms, 50 k-points): 3 s on 4 vCPUs (AMD EPYC 9R45).", "Our DFT code, HSE06 single point with band energies (10 atoms, 4×4×4 k-mesh, bands at 2 k-points): 26 s on 16 vCPUs (AMD EPYC).", "Our DFT code, r²SCAN single point with band energies (10 atoms, 108 k-points, bands at 4 k-points): 4 s on 4 vCPUs (AMD EPYC 9R45).", "Our DFT code, r²SCAN DFPT Γ-point phonons, permittivity and Born charges with their ground state (10 atoms, 100 k-points, 8×8×8 k-mesh for the density and further k-points of its own for the field's response): 2.5 min on 4 vCPUs (Intel Xeon 6975P-C).", "pydefect, finite-size charge corrections, 14 runs: 2 to 4 s each on 4 vCPUs (AMD EPYC), summing to 34 s.", "Its runs, timed or not, include those on the perfect crystal, and any on an element, but not those behind its hull of competing phases."]}}